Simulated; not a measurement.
{"material": "amorphous SiO₂/largely crystalline HfO₂ with an oxide layer of 50% Ca and 50% Pb", "family": "dipole layers between amorphous silica and largely crystalline hafnia", "design": {"dopant": "Ca", "codopant": "Pb", "share": 50}, "added_cations_1e14_per_cm2": {"Ca": 3.63, "Pb": 3.63}, "method": "Learned potentials made this structure. NEP89 quenched the two films, and PET-MAD relaxed them, and then, with every mass set to 25 u, melted the middle of the stack at 5000 K, held it at 3200 K for 4.5 ps, cooled it to 1400 K in 9 ps and then to 100 K, and relaxed it. r²SCAN at 500 eV (PAW, Γ point, dipole correction) then relaxed it for up to 12 steps, towards 0.12 eV/Å. Atoms tagged 0 stayed where the potentials put them, and those tagged 2 moved as one body. The undoped stacks' and crystalline oxides' values were calculated beforehand in the DFT code, with the same PAW files. A threshold shift is the vacuum step of a blank, which is the same stack with a layer of HfO₂, less this stack's.", "check_against_measurements": "This method missed its check: for six elements, differences between mean shifts were 0.32 V off, where 0.25 was allowed and predicting no change gives 0.44. That supports a large change's direction, and not its size. The other quantities are unchecked. No measured shift was compared for Ca. No measured shift was compared for Pb.", "limits": "There is no silicon channel, gate metal or fixed charge, and the layer was put at the interface by hand. The potentials have no explicit long-range electrostatics. PET-MAD's energies favour large dipoles more than r²SCAN's do, so it probably exaggerates differences between layers. The slab's free faces can set its gap. The melt's height is fixed by an assumed volume for each oxide, which the added thickness mostly repeats.", "note": "This is one small glass. Its step scatters from glass to glass by 0.6 to 1.2 V, depending on the layer, so only the mean of many is a prediction. A state's shares are as the DFT code divides it among the atoms, and another division would give other shares.", "zero_of_the_shifts": "The blank only adds HfO₂ to HfO₂, which should shift nothing, yet its vacuum step lies 0.26 ± 0.05 V from that of the stack with no layer, for an unknown cause. So the zero of these shifts is unsure by about that much, and those from the blank were mostly more negative than the measured ones.", "threshold_shift_of_all_cells_V": {"mean": -0.841, "standard_error": 0.073, "cells": 128, "mean_from_the_stack_with_no_layer": -0.576}, "r2SCAN": {"vacuum_step_hafnia_less_silica_eV": -0.599, "slab_gap_eV": 3.68, "highest_filled_state_shares": {"O": 0.96, "Si": 0.0, "Hf": 0.04, "Ca": 0.0, "Pb": 0.0}, "lowest_empty_state_shares": {"O": 0.42, "Si": 0.03, "Hf": 0.03, "Ca": 0.02, "Pb": 0.51}, "threshold_shift_V": -0.863, "largest_force_left_eV_per_angstrom": 0.273, "dopants": {"Ca": {"effective_coordination_number": 5.19, "oxygen_bond_angstrom": 2.368, "share_of_its_oxygens_on_Si": 0.48, "share_of_its_oxygens_on_Hf": 0.62}, "Pb": {"effective_coordination_number": 2.94, "oxygen_bond_angstrom": 2.278, "share_of_its_oxygens_on_Si": 0.82, "share_of_its_oxygens_on_Hf": 0.45}}, "Si_O_Si_bridges": 40, "oxygens_on_one_Si": 16, "O_O_bonds": 0}, "structure_from_the_learned_potentials": {"cell_angstrom": [10.5, 10.5, 29.0], "elements": "O Si O O O O O O O O O O O Si Si Si O O Si Si O O O O Si Si O Si Si O Si O Si O O O O Si O Si Si O O O Si O O O O O Si O O O O O O O Si O Si O Si O O Si Si Si Si O O O Hf O O Hf Hf O O O O O O O O O O O O Hf O O O Hf O Hf O O O O O O Hf O Hf O O Hf Hf Hf O O Hf O O O Hf Hf O O O O Hf O Hf Hf O Hf O Hf O Hf O O Hf Hf O O O Hf O O O Hf O O O O O Ca Pb O Ca Ca Ca O Pb O Pb Pb", "tags": "0110011100010000110011011111000110010011100000101001011000011110001100111112112222211121222111121121222111221121222211221121212211222112221112121111111111111111", "positions_angstrom": [[9.02, 7.674, 6.063], [7.673, 9.663, 12.134], [3.428, 7.629, 10.601], [6.569, 7.898, 8.673], [5.704, 0.952, 7.715], [0.604, 9.018, 13.248], [6.958, 8.55, 13.046], [2.29, 1.685, 9.916], [7.184, 9.766, 6.125], [5.627, 4.313, 5.497], [6.888, 3.154, 7.382], [1.406, 3.539, 11.444], [9.786, 10.264, 6.023], [10.114, 6.482, 6.401], [3.222, 9.884, 6.343], [6.782, 3.162, 5.754], [7.958, 1.351, 15.48], [8.597, 9.103, 15.528], [4.653, 4.762, 6.763], [9.652, 3.538, 6.038], [5.845, 6.007, 10.45], [1.223, 6.168, 10.75], [3.261, 10.345, 7.895], [5.636, 2.224, 9.849], [5.339, 4.334, 14.675], [2.588, 6.426, 9.817], [2.034, 9.705, 10.076], [9.004, 0.163, 15.836], [9.175, 4.836, 8.66], [6.327, 1.685, 5.263], [5.993, 0.391, 6.191], [10.35, 0.541, 14.82], [3.363, 9.232, 10.901], [0.166, 2.249, 5.896], [3.303, 5.57, 6.338], [10.355, 5.096, 12.759], [5.41, 5.811, 7.729], [2.508, 6.942, 6.755], [3.423, 9.452, 12.488], [5.861, 0.613, 10.357], [7.597, 9.03, 9.258], [2.224, 7.022, 8.348], [3.272, 8.268, 6.263], [9.987, 6.098, 7.993], [8.67, 9.215, 6.554], [1.891, 0.118, 5.722], [8.062, 8.746, 10.801], [4.352, 3.371, 7.599], [7.016, 0.017, 9.43], [10.084, 5.055, 5.591], [0.534, 0.724, 6.426], [9.772, 4.499, 10.156], [1.067, 7.062, 6.044], [3.425, 2.09, 12.242], [4.229, 4.785, 15.85], [8.748, 9.251, 8.175], [8.274, 3.358, 5.182], [9.363, 3.619, 7.621], [5.638, 2.512, 8.188], [4.562, 10.189, 10.29], [0.046, 10.479, 13.239], [6.536, 0.415, 11.864], [0.455, 4.826, 11.255], [4.597, 10.316, 5.623], [0.81, 0.624, 8.055], [6.348, 6.304, 8.929], [1.995, 2.015, 11.521], [10.434, 5.197, 14.43], [2.168, 0.381, 8.945], [7.698, 5.417, 8.924], [8.966, 10.49, 12.67], [3.336, 5.055, 9.748], [9.191, 2.306, 19.566], [0.17, 0.826, 19.553], [7.195, 8.634, 20.178], [2.033, 0.807, 23.385], [1.961, 10.067, 19.736], [0.263, 3.548, 20.13], [3.782, 7.206, 23.817], [3.782, 10.013, 23.758], [7.281, 10.015, 23.766], [7.284, 1.956, 23.816], [3.783, 4.764, 23.763], [3.084, 8.04, 15.428], [0.968, 7.371, 16.929], [1.428, 5.375, 15.063], [9.023, 4.81, 21.809], [2.424, 5.629, 18.396], [9.032, 7.531, 22.002], [9.032, 0.809, 23.388], [5.531, 10.058, 21.804], [7.738, 0.829, 19.62], [3.449, 0.992, 16.068], [5.469, 0.651, 19.744], [0.28, 8.807, 20.17], [2.033, 6.058, 23.39], [7.457, 3.481, 20.154], [6.978, 4.478, 14.922], [9.022, 10.059, 21.804], [2.465, 2.96, 17.73], [7.281, 4.766, 23.771], [5.532, 4.81, 21.809], [5.534, 0.808, 23.389], [5.117, 2.707, 14.812], [5.782, 4.189, 19.396], [6.204, 6.118, 19.4], [3.783, 1.954, 23.816], [0.284, 3.394, 22.29], [3.893, 9.405, 16.716], [2.114, 4.051, 19.398], [2.03, 4.806, 21.807], [5.156, 5.023, 13.21], [3.785, 8.644, 22.287], [2.034, 2.279, 21.998], [5.533, 7.531, 22.004], [2.03, 10.054, 21.802], [9.616, 7.479, 16.586], [8.174, 4.167, 16.643], [0.281, 10.013, 23.755], [0.284, 7.206, 23.816], [3.655, 8.572, 20.189], [3.542, 0.793, 20.01], [0.283, 8.643, 22.286], [5.255, 2.154, 18.445], [7.283, 3.399, 22.293], [9.072, 9.737, 19.42], [7.284, 7.207, 23.818], [3.784, 3.395, 22.289], [8.875, 5.764, 17.472], [4.246, 2.658, 16.768], [0.285, 1.954, 23.815], [9.032, 6.06, 23.393], [5.535, 2.281, 22.004], [6.363, 4.112, 17.488], [2.632, 6.342, 16.522], [5.534, 6.059, 23.394], [9.033, 2.283, 22.002], [0.282, 4.764, 23.761], [5.356, 9.771, 18.34], [5.309, 7.917, 19.316], [3.915, 3.725, 20.15], [2.033, 7.528, 22.0], [8.806, 8.162, 18.286], [7.282, 8.648, 22.29], [2.217, 9.907, 17.792], [9.572, 0.108, 17.35], [0.88, 1.101, 12.353], [9.24, 2.906, 17.744], [4.336, 7.534, 17.569], [8.486, 6.417, 19.754], [6.568, 8.052, 15.205], [9.659, 3.851, 15.018], [4.39, 4.033, 11.25], [4.413, 0.688, 13.8], [1.113, 1.215, 16.932], [5.342, 9.77, 15.363], [8.195, 2.626, 13.723], [9.486, 6.447, 14.834], [7.084, 6.187, 12.279], [2.26, 7.608, 13.289]]}, "structure_after_r2SCAN": {"cell_angstrom": [10.5, 10.5, 29.0], "elements": "O Si O O O O O O O O O O O Si Si Si O O Si Si O O O O Si Si O Si Si O Si O Si O O O O Si O Si Si O O O Si O O O O O Si O O O O O O O Si O Si O Si O O Si Si Si Si O O O Hf O O Hf Hf O O O O O O O O O O O O Hf O O O Hf O Hf O O O O O O Hf O Hf O O Hf Hf Hf O O Hf O O O Hf Hf O O O O Hf O Hf Hf O Hf O Hf O Hf O O Hf Hf O O O Hf O O O Hf O O O O O Ca Pb O Ca Ca Ca O Pb O Pb Pb", "tags": "0110011100010000110011011111000110010011100000101001011000011110001100111112112222211121222111121121222111221121222211221121212211222112221112121111111111111111", "positions_angstrom": [[9.02, 7.674, 6.063], [7.664, 9.667, 12.094], [3.478, 7.652, 10.546], [6.569, 7.898, 8.673], [5.704, 0.952, 7.715], [0.584, 9.024, 13.157], [6.957, 8.564, 13.018], [2.302, 1.711, 9.864], [7.184, 9.766, 6.125], [5.627, 4.313, 5.497], [6.888, 3.154, 7.382], [1.367, 3.571, 11.434], [9.786, 10.264, 6.023], [10.114, 6.482, 6.401], [3.222, 9.884, 6.343], [6.782, 3.162, 5.754], [7.817, 1.232, 15.088], [8.626, 9.082, 15.327], [4.653, 4.762, 6.763], [9.652, 3.538, 6.038], [5.845, 6.009, 10.438], [1.245, 6.201, 10.692], [3.261, 10.345, 7.895], [5.672, 2.238, 9.839], [5.428, 4.49, 14.543], [2.624, 6.438, 9.8], [2.042, 9.707, 10.06], [8.928, 0.174, 15.567], [9.175, 4.836, 8.66], [6.327, 1.685, 5.263], [5.993, 0.391, 6.191], [10.313, 0.586, 14.65], [3.404, 9.254, 10.84], [0.166, 2.249, 5.896], [3.303, 5.57, 6.338], [10.358, 5.258, 12.678], [5.41, 5.811, 7.729], [2.508, 6.942, 6.755], [3.452, 9.516, 12.413], [5.884, 0.626, 10.319], [7.594, 9.029, 9.247], [2.224, 7.022, 8.348], [3.272, 8.268, 6.263], [9.987, 6.098, 7.993], [8.67, 9.215, 6.554], [1.891, 0.118, 5.722], [8.035, 8.713, 10.781], [4.352, 3.371, 7.599], [7.059, 0.035, 9.417], [10.084, 5.055, 5.591], [0.534, 0.724, 6.426], [9.775, 4.51, 10.141], [1.067, 7.062, 6.044], [3.451, 2.183, 12.14], [4.336, 4.959, 15.74], [8.748, 9.251, 8.175], [8.274, 3.358, 5.182], [9.363, 3.619, 7.621], [5.638, 2.512, 8.188], [4.594, 10.196, 10.2], [0.058, 10.498, 13.099], [6.522, 0.418, 11.835], [0.464, 4.879, 11.206], [4.597, 10.316, 5.623], [0.81, 0.624, 8.055], [6.348, 6.304, 8.929], [2.012, 2.07, 11.454], [10.519, 5.152, 14.321], [2.168, 0.381, 8.945], [7.698, 5.417, 8.924], [8.99, 10.502, 12.508], [3.354, 5.058, 9.731], [9.163, 2.665, 19.27], [0.152, 1.226, 19.175], [7.152, 9.106, 19.852], [2.021, 1.243, 23.061], [1.941, 10.49, 19.407], [0.215, 3.932, 19.828], [3.77, 7.642, 23.492], [3.77, 10.449, 23.433], [7.269, 10.45, 23.441], [7.272, 2.392, 23.491], [3.771, 5.199, 23.438], [3.204, 8.176, 15.181], [1.075, 7.674, 16.596], [1.491, 5.469, 14.917], [9.011, 5.246, 21.485], [2.372, 5.935, 18.19], [9.02, 7.967, 21.677], [9.02, 1.245, 23.063], [5.519, 10.494, 21.48], [7.702, 1.215, 19.306], [3.411, 1.16, 15.754], [5.477, 1.031, 19.39], [0.273, 9.236, 19.859], [2.021, 6.494, 23.065], [7.465, 3.897, 19.849], [7.084, 4.527, 14.679], [9.01, 10.494, 21.479], [2.366, 3.23, 17.438], [7.268, 5.201, 23.446], [5.52, 5.245, 21.484], [5.522, 1.244, 23.065], [5.093, 2.892, 14.586], [5.82, 4.594, 19.034], [6.225, 6.518, 19.138], [3.77, 2.39, 23.491], [0.271, 3.83, 21.965], [3.821, 9.646, 16.488], [2.096, 4.325, 19.124], [2.018, 5.241, 21.483], [5.192, 5.262, 13.133], [3.772, 9.079, 21.962], [2.021, 2.715, 21.674], [5.521, 7.966, 21.68], [2.018, 10.49, 21.478], [9.702, 7.614, 16.479], [8.43, 4.573, 16.36], [0.268, 10.449, 23.431], [0.272, 7.642, 23.491], [3.63, 8.995, 19.884], [3.54, 1.218, 19.626], [0.271, 9.078, 21.961], [5.296, 2.567, 18.05], [7.271, 3.835, 21.968], [9.022, 10.054, 19.108], [7.272, 7.643, 23.494], [3.771, 3.83, 21.965], [9.238, 5.933, 17.52], [4.102, 2.832, 16.475], [0.272, 2.39, 23.49], [9.019, 6.496, 23.068], [5.523, 2.717, 21.679], [6.704, 4.626, 17.273], [2.709, 6.554, 16.332], [5.522, 6.495, 23.069], [9.021, 2.718, 21.677], [0.27, 5.2, 23.436], [5.306, 10.108, 18.036], [5.312, 8.288, 19.102], [3.933, 4.104, 19.813], [2.021, 7.964, 21.676], [8.843, 8.367, 18.098], [7.27, 9.084, 21.965], [2.125, 10.245, 17.475], [9.417, 0.279, 17.102], [0.918, 1.107, 12.24], [9.278, 3.1, 17.393], [4.301, 7.79, 17.39], [8.539, 6.613, 19.558], [6.469, 8.127, 15.185], [9.871, 3.71, 14.792], [4.457, 4.13, 11.26], [4.478, 0.801, 13.642], [0.834, 1.596, 16.694], [5.349, 9.911, 15.2], [8.213, 2.668, 13.528], [9.388, 6.17, 14.979], [7.169, 6.259, 12.228], [2.284, 7.667, 13.156]]}, "run_times": ["melt and quench of 2 cells with the learned potential PET-MAD, 64 runs (160 atoms): 2,418 to 5,605 s each on 4 vCPUs (AMD EPYC, Intel Xeon).", "r²SCAN relaxation, 128 runs (160 atoms): 101 to 1,026 s each on 16 vCPUs (AMD EPYC, Intel Xeon).", "HSE06 single point, 4 runs (160 atoms): 413 to 654 s each on 16 vCPUs (AMD EPYC)."]}